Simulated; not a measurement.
{"formula": "CsBeVTe3", "space_group": "P2_1/m", "property": "band gap", "method": {"name": "HSE06, without phonons or spin–orbit coupling", "program": "dft", "known_error": "In our tests on 44 magnetic insulators of 3d metals, HSE06 missed the measured gap, mostly an edge of absorption, by 0.7 eV on average, and was usually too wide."}, "notes": ["The least direct gap is taken within one spin.", "HSE06 can open a false gap in a magnetic chalcogenide, pnictide or intermetallic compound of V, Cr, Fe, Co or Ni that is really a metal, or make a real gap far too wide: in one of our tests three times the measured one.", "HSE06 with spin–orbit coupling isn't set up here for magnets.", "Spin–orbit coupling, which is left out, may change this gap.", "Coordinates of k are in the reciprocal axes of the conventional cell.", "The remaining notes are on the crystal's structure and ground state.", "r²SCAN+rVV10 can choose the wrong magnetic order, or give one to a crystal that really has none."], "caution": "The crystal's structure or ground state is in some doubt; see the notes after the results.", "values": {"band_gap_eV": 0.2, "gap_type": "between opposite spins", "valence_top_at": "Γ", "conduction_bottom_at": "zone-boundary point k = (0.5, 0, 0)", "least_direct_gap_eV": 0.39, "least_direct_gap_at": "zone-boundary point k = (0.5, 0, 0)", "band_gap_with_spin_orbit_eV": null}, "structure": {"cell": {"a": 10.024, "b": 4.053, "c": 10.317, "beta": 116.68}, "sites": [["Cs", "2e", 0.2025, 0.25, 0.2416], ["Be", "2e", 0.0788, 0.25, 0.5971], ["V", "2e", 0.6428, 0.25, 0.1219], ["Te", "2e", 0.1509, 0.25, 0.8535], ["Te", "2e", 0.5217, 0.25, 0.835], ["Te", "2e", 0.8007, 0.25, 0.4467]], "relaxed_in": "r²SCAN+rVV10", "starting_structure": "a calculated one from the Alexandria database"}, "ground_state": {"method": "r²SCAN+rVV10", "program": "dft", "energy_above_hull_meV_per_atom": 17, "band_gap_eV": 0.39, "band_gap_with_spin_orbit_eV": 0.19, "magnetic_order": "ferromagnetic", "kind_of_order_is_decided_in_this_method": false}, "notes_on_the_results": {"notes": ["The valence top is in the minority spin, and the conduction bottom in the other.", "The remaining notes are on the crystal's structure and ground state.", "The magnetic order is undecided, since the lowest states are too close to rank with confidence."]}, "run_times": {"this_property": ["HSE06 single point with band energies, 2 runs (12 atoms, 20 k-points, bands at 5 k-points, spin-polarised): 80 to 88 s each on 16 vCPUs (Intel Xeon).", "PBEsol+U single point, 3 runs (12 atoms, 12 k-points, spin-polarised): 36 s to 2.6 min each on 4 vCPUs (Intel Xeon), summing to 5.6 min.", "PBEsol+U search for the lowest filling of the orbitals (12 atoms, 12 k-points, spin-polarised, light settings): 4.7 min on 4 vCPUs (Intel Xeon).", "PBEsol+U single point (12 atoms, 12 k-points, spin-polarised): 16 s on 4 vCPUs (Intel Xeon).", "Together these used 87 vCPU-minutes."]}}